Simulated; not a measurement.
{"film": "amorphous In–Ga–Zn oxide (In:Ga:Zn = 2:1:1)", "defect": "one H in an oxygen vacancy", "method": "Plane-wave PAW DFT in VASP 6.6.1, with the potentials In_d, Ga_d_GW, Zn, O and H, at 450 eV, in a periodic amorphous cell of about 72 metal atoms, made self-consistent at the one k-point (¼, ¼, ¼). Each run begins with a rough one in PBEsol, which in a charged cell gives a BRMIX warning, as it starts from neutral atoms. Every run is a single point at a structure that r²SCAN relaxed in our DFT code, in a cell that a learned potential had quenched. A defect's structure is a minimum from a search about one site. It needn't be the lowest there, nor its charge the stable one. The cell has one defect for about 100 O, and a uniform background cancels any charge. Its O are matched to the perfect film's by the least movement, which also names any vacant site, and a distance from the defect is from the nearest of that site and its H. r²SCAN and LAK are meta-GGAs, and HSE06 is a screened hybrid. A quadrupole coupling, as NMR sees it, is C_Q = eQV_zz/h, where V_zz is the largest principal value in size of the electric field gradient at the nucleus, with the atoms at rest and no spin. η is that tensor's asymmetry, from 0 to 1, and near 1 the sign of C_Q means little. Q is 2.85783 for ²H, −25.58 for ¹⁷O, 772 for ¹¹⁵In, 107 for ⁷¹Ga and 122 for ⁶⁷Zn, in mb (Pyykkö, Mol. Phys. 116, 1328, 2018), the last good to 8%. The cores are frozen, so their polarisation is left out. The atoms described are any H, any hydroxyl's O, the nearest metal to any H on metal and, where electrons are trapped, the nearby metal or pair of metals whose spheres gain most s electrons in r²SCAN. Beside an H, those must also match the metals that hold the electrons in our DFT code. If that leaves no O or no metal, the most changed one is added, which is that within 4 Å whose 1s level the defect moves most, up or down. In, Ga and Zn count as bonded to O within 2.65, 2.35 and 2.5 Å, and to H within 2.45, 2.2 and 2.25, and H to O within 1.3.", "film's_making": "The film is modelled by 8 cubic, periodic and stoichiometric cells of 171 atoms, with no surface and no hydrogen of their own. A learned potential cooled each from a melt, at 10 K/ps from 1,900 to 700 K, at no pressure. r²SCAN relaxed the cells to zero pressure, though a cube keeps a shear stress of about 1 GPa, and aged them: it put a vacancy (neutral, and +2) or a proton at each O, or a hydride beside each metal atom, relaxed, undid that and relaxed again, and kept any form that was over 0.04 eV lower with no O–O or metal–metal bond. A wider search can still find lower ones. A sputtered or ALD film isn't made so, and its structure may differ.", "known_errors": "Against PySCF's r²SCAN with all electrons in 11 small molecules, the gradients at In, Ga and Zn were on average 10 to 12% too small with the usual potentials, and 2 to 4% with semicore ones, which free the next s and p shells. With either they were about 4% too small at O, and 3% too large at H. In four cells of amorphous InGaZnO₄, semicore potentials raised In's by 10%, Ga's by 9% and Zn's by 4%. No value here is corrected for that. In five defects' cells with the usual potentials, a cutoff of 600 eV or four k-points moved an element's in r²SCAN by under 1% on average. No larger cell was tried, and no second code has repeated a film.", "lab_check": "Against seven measured couplings of Zn, Ga and O in crystalline oxides and hydroxides, r²SCAN's median miss was 20%, which misses our bar of 15%, LAK's 20% and HSE06's 18%. r²SCAN's were 20 to 26% too small at three Ga, 43% at the one Zn, and up to 17% too large at three O. With semicore potentials, which we tried afterwards, its median miss was 18%. We found none at In or H, or in a film.", "series": "Quadrupole couplings: single H atoms in oxygen vacancies in amorphous In–Ga–Zn oxide (In:Ga:Zn = 2:1:1)", "cell": {"name": "cell 6, site 140", "atoms_with_no_defect": "In36 Ga18 Zn18 O99", "side_Å": 13.0, "film's_density_g/cm³": 6.1}, "charge": "+1", "hydrogen_is": "H on metal", "metals_about_the_vacant_site_in_the_perfect_film": "InGaZn", "atoms_within_4_Å_of_the_defect_or_described_below,_by_their_numbers_in_this_cell,_xyz_in_Å": "the vacant site: -0.32 0.14 0.04; H 170: 0.00 0.00 0.00; Ga 40: 0.76 0.50 -1.31; In 9: 0.96 0.31 1.97; Zn 60: -2.86 0.31 -0.51; O 133: -2.34 -1.49 -0.97; O 159: 2.22 1.51 0.87; O 143: 0.33 -0.69 -2.77; O 101: -0.82 0.93 2.83; O 169: 0.51 2.22 -1.88; O 105: 2.55 0.12 -1.66; O 165: -3.20 0.89 1.31; O 85: 1.70 -1.51 2.35; O 161: -2.58 2.20 -1.12; O 74: -0.55 -2.94 1.50; Ga 49: -1.72 -2.90 0.09; Zn 69: -2.66 2.63 0.92; Ga 44: -2.60 0.30 2.95; In 28: 2.24 -1.82 -2.43; O 156: 2.14 -3.04 -0.68; Zn 64: 1.64 3.26 1.05; O 166: -2.60 -1.54 2.70; In 5: -1.03 -2.33 -2.96; In 13: -1.45 2.52 -2.92", "nuclei": [{"nucleus": "²H of atom 170", "is": "an H on metal", "neighbours_(and_how_many_O_each_metal_has)": "Ga at 1.60 Å (3 O), In at 2.21 Å (4 O); nearest O at 2.82 and 2.87 Å", "C_Q_MHz": {"r²SCAN": 0.068, "LAK": 0.07, "HSE06": 0.069}, "η": {"r²SCAN": 0.22, "LAK": 0.22, "HSE06": 0.22}}, {"nucleus": "¹⁷O of atom 101", "is": "the most changed O within 4 Å", "neighbours_(and_how_many_O_each_metal_has)": "Ga at 1.90 Å (4 O), In at 2.06 Å (4 O), In at 2.14 Å (6 O)", "from_the_defect_Å": 2.94, "in_the_perfect_film": "Ga at 1.87 Å (4 O), In at 2.09 Å (5 O), In at 2.10 Å (6 O)", "moved_from_there_Å": 0.1, "in_the_perfect_film_in_r²SCAN": {"C_Q_MHz": 4.75, "η": 0.49}, "C_Q_MHz": {"r²SCAN": 5.01, "LAK": 4.62, "HSE06": 5.28}, "η": {"r²SCAN": 0.68, "LAK": 0.69, "HSE06": 0.67}}, {"nucleus": "⁷¹Ga of atom 40", "is": "the nearest metal to an H on metal", "neighbours": "O at 1.83, 1.87 and 1.92 Å; H at 1.60 Å; nearest metal In at 2.97 Å", "from_the_defect_Å": 1.6, "in_the_perfect_film": "O at 1.80, 1.85, 1.88 and 1.93 Å; nearest metal In at 2.98 Å", "moved_from_there_Å": 0.1, "in_the_perfect_film_in_r²SCAN": {"C_Q_MHz": 24.3, "η": 0.75}, "C_Q_MHz": {"r²SCAN": 21.6, "LAK": 21.5, "HSE06": 22.2}, "η": {"r²SCAN": 0.5, "LAK": 0.48, "HSE06": 0.49}}], "other_atoms_within_4_Å": {"columns": "the atom (and its neighbours), its distance from the defect in Å, C_Q in MHz in the perfect film in r²SCAN, the same here in r²SCAN, LAK and HSE06, and η here in r²SCAN", "rows": ["In 9 (4 O and 1 H, was 5 O) 2.21 182 321 319 341 0.20", "Zn 60 (4 O, was 5 O) 2.61 -18.2 30.9 31.3 31.1 0.42", "O 133 (In2GaZn) 2.78 -2.04 -2.22 -2.07 -2.31 0.98", "O 159 (In2Zn) 2.82 5.07 5.08 4.73 5.28 0.26", "O 143 (In3Ga) 2.87 1.71 1.90 1.82 1.93 0.58", "O 169 (In2Ga) 2.95 3.79 3.91 3.65 4.11 0.33", "O 105 (In3Ga) 3.05 2.83 2.78 2.54 2.98 0.68", "O 165 (GaZn2) 3.24 3.98 4.36 4.08 4.49 0.65", "O 85 (In3) 3.27 4.14 4.47 4.07 4.78 0.64", "O 161 (InGaZn2) 3.27 4.40 3.58 3.41 3.76 0.56", "O 74 (InGa2) 3.34 5.20 5.06 4.70 5.29 0.57", "Ga 49 (4 O) 3.34 18.8 16.6 16.5 17.2 0.42", "Zn 69 (4 O) 3.53 -36.8 -37.9 -37.8 -40.5 0.12", "Ga 44 (4 O) 3.71 -11.9 12.7 12.8 13.2 0.97", "In 28 (5 O) 3.78 169 185 184 195 0.45", "O 156 (In3Zn) 3.78 -3.07 -3.07 -2.87 -3.28 0.32", "Zn 64 (3 O) 3.80 53.2 53.1 54.0 53.6 0.42", "O 166 (InGa2) 3.89 4.98 5.03 4.69 5.29 0.20", "In 5 (6 O) 3.90 223 239 236 252 0.72", "In 13 (5 O) 3.96 -339 -348 -345 -368 0.28"]}, "run_times": ["r²SCAN ground state, with core levels and field gradients, in VASP, 2 runs (171 atoms): 684 to 719 s each on 16 vCPUs (AMD EPYC).", "LAK ground state, with core levels and field gradients, in VASP (171 atoms): 648 s on 16 vCPUs (Intel Xeon).", "HSE06 ground state, with core levels and field gradients, in VASP (171 atoms): 2,700 s on 16 vCPUs (Intel Xeon)."]}